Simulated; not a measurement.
{"material": "amorphous SiO₂/largely crystalline HfO₂ with an oxide layer of Po", "family": "dipole layers between amorphous silica and largely crystalline hafnia", "design": {"dopant": "Po", "codopant": null, "share": 50}, "added_cations_1e14_per_cm2": {"Po": 7.26}, "method": "Learned potentials made this structure. NEP89 quenched the two films, and PET-MAD relaxed them, and then, with every mass set to 25 u, melted the middle of the stack at 5000 K, held it at 3200 K for 4.5 ps, cooled it to 1400 K in 9 ps and then to 100 K, and relaxed it. r²SCAN at 500 eV (PAW, Γ point, dipole correction) then relaxed it for up to 12 steps, towards 0.12 eV/Å. Atoms tagged 0 stayed where the potentials put them, and those tagged 2 moved as one body. The undoped stacks' and crystalline oxides' values were calculated beforehand in the DFT code, with the same PAW files. A threshold shift is the vacuum step of a blank, which is the same stack with a layer of HfO₂, less this stack's.", "check_against_measurements": "This method missed its check: for six elements, differences between mean shifts were 0.32 V off, where 0.25 was allowed and predicting no change gives 0.44. That supports a large change's direction, and not its size. The other quantities are unchecked. No measured shift was compared for Po.", "limits": "There is no silicon channel, gate metal or fixed charge, and the layer was put at the interface by hand. The potentials have no explicit long-range electrostatics. PET-MAD's energies favour large dipoles more than r²SCAN's do, so it probably exaggerates differences between layers. The slab's free faces can set its gap. The melt's height is fixed by an assumed volume for each oxide, which the added thickness mostly repeats.", "note": "This is one small glass. Its step scatters from glass to glass by 0.6 to 1.2 V, depending on the layer, so only the mean of many is a prediction. A state's shares are as the DFT code divides it among the atoms, and another division would give other shares.", "zero_of_the_shifts": "The blank only adds HfO₂ to HfO₂, which should shift nothing, yet its vacuum step lies 0.26 ± 0.05 V from that of the stack with no layer, for an unknown cause. So the zero of these shifts is unsure by about that much, and those from the blank were mostly more negative than the measured ones.", "threshold_shift_of_all_cells_V": {"mean": -0.785, "standard_error": 0.059, "cells": 126, "mean_from_the_stack_with_no_layer": -0.517}, "r2SCAN": {"vacuum_step_hafnia_less_silica_eV": -1.266, "slab_gap_eV": 2.925, "highest_filled_state_shares": {"O": 0.95, "Si": 0.0, "Hf": 0.05, "Po": 0.0}, "lowest_empty_state_shares": {"O": 0.45, "Si": 0.01, "Hf": 0.01, "Po": 0.52}, "threshold_shift_V": -0.278, "largest_force_left_eV_per_angstrom": 0.122, "dopants": {"Po": {"effective_coordination_number": 3.69, "oxygen_bond_angstrom": 2.075, "share_of_its_oxygens_on_Si": 0.42, "share_of_its_oxygens_on_Hf": 0.38}}, "Si_O_Si_bridges": 42, "oxygens_on_one_Si": 12, "O_O_bonds": 0}, "structure_from_the_learned_potentials": {"cell_angstrom": [10.5, 10.5, 30.0], "elements": "O Si Si Si O O O Si O O O O O O O Si O O Si Si O O Si O O Si O O Si O Si O Si O Si O O O Si O O O O O Si Si O O O Si O O O O Si O O Si O O O O O Si O Si O Si Si Si O O O O O Hf O Hf O O Hf Hf Hf Hf Hf O O O Hf O O O O Hf O Hf O O O O O O O O O O O O O Hf O Hf Hf O Hf Hf O O O O Hf Hf O O O Hf O O Hf O Hf Hf Hf O O O Hf O O O O Hf O O O Po O O O O Po Po O O O O Po O O O O O Po Po Po Po O O", "tags": "111010100110101011000100100011101000011111101111011010101000010100111010111121111111212121222221221212221222122122211111211122211122221122122121111111111111111111111111", "positions_angstrom": [[2.712, 3.852, 13.131], [6.043, 4.913, 13.104], [7.948, 10.01, 12.877], [6.634, 8.382, 7.604], [3.268, 2.001, 11.33], [3.826, 2.789, 8.919], [5.228, 8.863, 11.321], [9.465, 2.589, 8.372], [0.504, 2.255, 7.908], [0.15, 3.739, 12.162], [9.47, 9.71, 13.385], [0.215, 10.23, 7.866], [6.748, 6.928, 10.462], [9.564, 5.928, 6.185], [7.77, 9.192, 11.492], [0.152, 10.073, 6.23], [4.28, 5.966, 9.693], [8.028, 3.592, 11.656], [8.408, 1.641, 5.936], [4.251, 2.934, 7.38], [5.741, 6.997, 7.606], [2.127, 9.79, 17.394], [5.97, 5.375, 7.527], [7.142, 5.053, 6.464], [9.641, 5.248, 10.307], [5.689, 0.572, 6.198], [8.088, 7.968, 7.061], [10.138, 7.206, 8.495], [2.06, 0.911, 11.483], [4.637, 5.466, 13.77], [5.798, 5.654, 10.182], [8.391, 1.663, 7.57], [4.395, 1.852, 10.161], [6.766, 9.087, 9.047], [2.854, 0.858, 6.243], [1.548, 0.157, 5.571], [4.211, 0.313, 5.528], [1.264, 0.814, 10.082], [0.034, 6.572, 9.958], [5.63, 4.857, 11.538], [4.374, 0.25, 9.792], [1.083, 1.228, 12.704], [3.128, 8.244, 9.895], [4.683, 4.481, 7.08], [1.965, 8.513, 16.423], [3.107, 5.435, 13.19], [0.376, 1.754, 16.765], [9.497, 2.553, 9.976], [3.076, 2.492, 6.318], [3.871, 9.461, 10.65], [1.594, 6.076, 9.692], [6.43, 4.784, 8.963], [7.622, 1.094, 12.571], [9.149, 4.119, 7.976], [9.516, 3.814, 11.039], [2.651, 0.53, 7.853], [5.858, 2.16, 10.832], [9.586, 7.378, 6.962], [9.504, 0.503, 5.537], [8.792, 3.213, 5.537], [6.974, 1.133, 5.347], [6.225, 3.265, 13.312], [6.045, 9.573, 6.692], [6.94, 2.471, 12.029], [5.433, 1.809, 7.234], [8.686, 4.574, 6.482], [8.399, 8.352, 17.053], [6.653, 8.53, 10.568], [2.953, 6.664, 10.278], [1.196, 0.878, 8.487], [2.792, 9.974, 11.751], [10.424, 8.464, 6.065], [8.438, 3.01, 20.921], [1.41, 4.225, 16.254], [1.774, 4.951, 19.825], [6.179, 3.501, 16.972], [10.182, 1.354, 22.838], [3.159, 3.423, 20.357], [4.843, 10.296, 20.271], [10.082, 0.639, 19.096], [8.327, 1.66, 19.263], [10.396, 4.096, 20.534], [10.136, 9.596, 20.516], [6.631, 9.428, 20.451], [6.682, 5.133, 24.226], [2.821, 2.284, 18.793], [4.934, 9.085, 24.591], [4.92, 2.627, 21.071], [4.934, 7.717, 23.121], [9.955, 5.918, 19.894], [3.178, 3.882, 22.641], [6.682, 6.601, 22.832], [10.186, 3.882, 22.644], [10.182, 5.131, 24.229], [3.18, 1.353, 22.835], [1.269, 6.871, 19.302], [4.929, 3.836, 24.591], [1.435, 9.082, 24.592], [7.512, 4.363, 15.756], [10.181, 6.601, 22.836], [9.845, 3.267, 18.803], [1.434, 3.835, 24.603], [1.431, 1.024, 24.653], [8.432, 1.028, 24.652], [4.359, 3.684, 15.892], [8.428, 6.28, 24.65], [6.689, 3.88, 22.643], [4.933, 1.026, 24.645], [10.252, 8.297, 19.005], [4.933, 2.467, 23.12], [6.69, 9.13, 22.638], [1.459, 0.924, 18.279], [1.431, 7.716, 23.118], [1.431, 6.278, 24.65], [8.433, 7.718, 23.118], [8.501, 7.129, 18.942], [2.226, 6.076, 14.389], [5.056, 7.846, 21.047], [1.422, 7.904, 21.028], [1.681, 10.295, 20.122], [10.182, 10.378, 24.224], [3.309, 9.127, 20.526], [8.292, 0.194, 20.779], [6.612, 8.044, 18.958], [3.184, 6.602, 22.836], [6.684, 10.382, 24.222], [10.184, 9.131, 22.637], [5.715, 1.6, 16.166], [6.424, 4.018, 20.58], [7.121, 5.725, 19.827], [1.431, 2.469, 23.127], [8.434, 2.471, 23.125], [3.181, 10.378, 24.222], [8.437, 3.836, 24.602], [2.447, 1.789, 15.038], [1.346, 2.725, 21.056], [3.181, 5.131, 24.227], [6.686, 1.353, 22.833], [1.501, 7.116, 17.229], [4.934, 6.278, 24.653], [8.436, 9.085, 24.594], [5.202, 6.599, 19.206], [3.181, 9.13, 22.636], [4.602, 4.967, 20.232], [6.992, 9.512, 14.09], [2.973, 5.423, 16.291], [8.465, 8.124, 20.893], [8.944, 5.844, 17.336], [7.152, 0.076, 18.578], [3.313, 7.538, 19.167], [4.41, 1.92, 14.604], [4.986, 8.6, 14.595], [5.424, 5.394, 17.58], [8.141, 2.177, 17.154], [7.183, 5.913, 13.528], [6.597, 2.967, 18.917], [0.212, 8.044, 13.431], [4.107, 10.312, 14.28], [10.477, 7.603, 11.191], [0.957, 8.878, 15.219], [2.958, 6.386, 11.9], [5.728, 9.029, 16.435], [9.747, 3.452, 16.764], [7.882, 6.44, 15.589], [7.461, 10.114, 16.591], [1.058, 2.883, 13.913], [3.425, 7.966, 15.891], [9.627, 6.672, 14.495]]}, "structure_after_r2SCAN": {"cell_angstrom": [10.5, 10.5, 30.0], "elements": "O Si Si Si O O O Si O O O O O O O Si O O Si Si O O Si O O Si O O Si O Si O Si O Si O O O Si O O O O O Si Si O O O Si O O O O Si O O Si O O O O O Si O Si O Si Si Si O O O O O Hf O Hf O O Hf Hf Hf Hf Hf O O O Hf O O O O Hf O Hf O O O O O O O O O O O O O Hf O Hf Hf O Hf Hf O O O O Hf Hf O O O Hf O O Hf O Hf Hf Hf O O O Hf O O O O Hf O O O Po O O O O Po Po O O O O Po O O O O O Po Po Po Po O O", "tags": "111010100110101011000100100011101000011111101111011010101000010100111010111121111111212121222221221212221222122122211111211122211122221122122121111111111111111111111111", "positions_angstrom": [[2.363, 4.089, 13.323], [5.992, 5.027, 13.078], [7.752, 10.1, 12.874], [6.634, 8.382, 7.604], [3.179, 2.087, 11.359], [3.826, 2.789, 8.919], [5.12, 8.838, 11.292], [9.465, 2.589, 8.372], [0.504, 2.255, 7.908], [-0.086, 3.773, 12.258], [9.299, 9.871, 13.317], [0.215, 10.23, 7.866], [6.704, 6.941, 10.454], [9.564, 5.928, 6.185], [7.624, 9.254, 11.507], [0.152, 10.073, 6.23], [4.236, 6.02, 9.696], [7.891, 3.641, 11.52], [8.408, 1.641, 5.936], [4.251, 2.934, 7.38], [5.741, 6.997, 7.606], [1.583, 10.409, 17.292], [5.97, 5.375, 7.527], [7.142, 5.053, 6.464], [9.578, 5.281, 10.297], [5.689, 0.572, 6.198], [8.088, 7.968, 7.061], [10.138, 7.206, 8.495], [1.998, 0.97, 11.528], [4.554, 5.409, 13.761], [5.756, 5.668, 10.163], [8.391, 1.663, 7.57], [4.31, 1.883, 10.197], [6.766, 9.087, 9.047], [2.854, 0.858, 6.243], [1.548, 0.157, 5.571], [4.211, 0.313, 5.528], [1.253, 0.82, 10.094], [-0.013, 6.594, 9.972], [5.557, 4.883, 11.522], [4.272, 0.283, 9.845], [1.066, 1.319, 12.772], [3.002, 8.281, 9.913], [4.683, 4.481, 7.08], [1.577, 9.08, 16.379], [3.012, 5.584, 13.281], [-0.149, 2.328, 16.584], [9.505, 2.573, 9.979], [3.076, 2.492, 6.318], [3.762, 9.483, 10.674], [1.544, 6.071, 9.758], [6.43, 4.784, 8.963], [7.492, 1.188, 12.603], [9.149, 4.119, 7.976], [9.418, 3.85, 11.016], [2.651, 0.53, 7.853], [5.748, 2.198, 10.874], [9.586, 7.378, 6.962], [9.504, 0.503, 5.537], [8.792, 3.213, 5.537], [6.974, 1.133, 5.347], [6.237, 3.385, 13.343], [6.045, 9.573, 6.692], [6.835, 2.556, 12.032], [5.433, 1.809, 7.234], [8.686, 4.574, 6.482], [7.925, 8.916, 16.961], [6.564, 8.538, 10.56], [2.902, 6.694, 10.307], [1.196, 0.878, 8.487], [2.718, 10.013, 11.81], [10.424, 8.464, 6.065], [7.983, 3.748, 20.851], [0.898, 4.715, 15.98], [1.296, 5.662, 19.701], [5.704, 4.13, 17.005], [9.695, 2.117, 22.787], [2.658, 4.137, 20.288], [4.389, 11.012, 20.181], [9.617, 1.297, 18.997], [7.888, 2.349, 19.237], [9.906, 4.802, 20.475], [9.671, 10.272, 20.448], [6.16, 10.119, 20.402], [6.195, 5.896, 24.175], [2.277, 3.039, 18.674], [4.447, 9.848, 24.54], [4.413, 3.361, 21.011], [4.447, 8.48, 23.069], [9.476, 6.616, 19.833], [2.691, 4.645, 22.589], [6.195, 7.364, 22.781], [9.699, 4.645, 22.592], [9.695, 5.894, 24.178], [2.693, 2.116, 22.784], [0.792, 7.591, 19.245], [4.442, 4.598, 24.54], [0.948, 9.844, 24.541], [6.935, 4.928, 15.675], [9.694, 7.364, 22.785], [9.467, 3.91, 18.721], [0.947, 4.598, 24.552], [0.944, 1.787, 24.602], [7.945, 1.791, 24.601], [3.815, 4.237, 16.036], [7.942, 7.042, 24.599], [6.202, 4.643, 22.592], [4.446, 1.789, 24.594], [9.753, 8.984, 18.925], [4.446, 3.23, 23.068], [6.203, 9.893, 22.586], [0.99, 1.578, 18.169], [0.945, 8.479, 23.066], [0.944, 7.041, 24.599], [7.946, 8.481, 23.067], [8.004, 7.782, 18.875], [2.327, 6.499, 14.446], [4.584, 8.573, 20.982], [0.912, 8.669, 20.961], [1.243, 11.023, 20.001], [9.695, 11.141, 24.172], [2.85, 9.86, 20.478], [7.824, 0.914, 20.732], [6.133, 8.738, 18.887], [2.697, 7.365, 22.785], [6.198, 11.144, 24.171], [9.697, 9.894, 22.585], [5.3, 2.221, 16.201], [5.925, 4.73, 20.544], [6.611, 6.428, 19.776], [0.944, 3.232, 23.076], [7.947, 3.234, 23.074], [2.694, 11.141, 24.171], [7.95, 4.599, 24.55], [2.221, 2.006, 15.238], [0.863, 3.462, 21.004], [2.694, 5.893, 24.176], [6.199, 2.115, 22.781], [1.042, 7.727, 17.183], [4.447, 7.041, 24.602], [7.949, 9.848, 24.542], [4.706, 7.316, 19.14], [2.694, 9.893, 22.584], [4.106, 5.679, 20.152], [6.817, 9.58, 14.093], [2.488, 5.809, 16.406], [7.986, 8.839, 20.815], [8.342, 6.395, 17.303], [6.755, 0.719, 18.497], [2.826, 8.268, 19.125], [4.069, 2.482, 14.63], [4.615, 9.172, 14.605], [4.938, 6.079, 17.521], [7.667, 2.848, 17.14], [7.044, 6.166, 13.4], [6.129, 3.616, 18.92], [-0.011, 8.234, 13.416], [4.245, 10.979, 13.97], [10.398, 7.616, 11.214], [0.713, 9.313, 15.035], [2.916, 6.465, 11.937], [5.317, 9.754, 16.386], [9.27, 4.06, 16.691], [7.481, 6.944, 15.463], [7.102, 10.711, 16.572], [0.762, 2.922, 14.013], [3.089, 8.632, 15.934], [9.345, 7.013, 14.615]]}, "run_times": ["melt and quench of 2 cells with the learned potential PET-MAD, 64 runs (168 atoms): 2,073 to 5,626 s each on 4 vCPUs (AMD EPYC, Intel Xeon).", "r²SCAN relaxation, 128 runs (168 atoms): 518 to 2,267 s each on 16 vCPUs (AMD EPYC, Intel Xeon).", "HSE06 single point, 4 runs (168 atoms): 678 to 897 s each on 16 vCPUs (AMD EPYC)."]}